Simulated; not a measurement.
{"formula": "In6Sn8S19", "space_group": "P1", "property": "effective masses", "method": {"name": "r²SCAN without spin–orbit coupling or phonons, as the bare bands' conductivity masses, averaged over each edge's carriers at 300 K", "program": "The DFT code and BoltzTraP2 26.3.1", "known_error": "In our tests against HSE06 with spin–orbit coupling, r²SCAN's mean masses were 8% off for the electrons of 12 semiconductors and 13% off for the holes of nine, which were mostly too light."}, "notes": ["A carrier's mass is the harmonic mean over directions.", "The distance to the next band is the least at one k-point, among the states within 0.1 eV of the edge.", "Coordinates of k are in the reciprocal axes of the conventional cell."], "values": {"electron_mass_mₑ": 0.8, "electron_masses_by_direction_mₑ": {"along a": 0.37, "at 12° from c": 1.3, "at 10° from the normal to the ac plane": 3.1}, "electron_density_of_states_mass_mₑ": 1.3, "effective_density_of_conduction_states_at_300_K_per_cm3": 3.9e+19, "conduction_bottom_at": "near k = (0, 0.17, −0.06)", "distance_to_the_next_conduction_band_eV": 0.3, "hole_mass_mₑ": 1.3, "hole_masses_by_direction_mₑ": {"at 5° from a": 0.71, "at 7° from [01−1]": 1.4, "at 6° from [1−1−1]": 4.6}, "hole_density_of_states_mass_mₑ": 1.9, "effective_density_of_valence_states_at_300_K_per_cm3": 6.5e+19, "valence_top_at": "near k = (−0.02, 0.34, 0.21)", "distance_to_the_next_valence_band_eV": 0.23}, "structure": {"cell": {"a": 3.847, "b": 14.985, "c": 15.052, "alpha": 62.83, "beta": 83.24, "gamma": 82.57}, "sites": [["In", "1a", 0, 0, 0], ["In", "1a", 0.0483, 0.7154, 0.2246], ["In", "1a", 0.2321, 0.2015, 0.3478], ["In", "1a", 0.2779, 0.7511, 0.7063], ["In", "1a", 0.422, 0.9365, 0.2467], ["In", "1a", 0.6258, 0.7792, 0.9765], ["Sn", "1a", 0.3106, 0.2611, 0.0542], ["Sn", "1a", 0.3547, 0.3155, 0.7573], ["Sn", "1a", 0.4743, 0.6398, 0.4863], ["Sn", "1a", 0.5797, 0.0835, 0.7337], ["Sn", "1a", 0.7076, 0.4021, 0.4761], ["Sn", "1a", 0.7084, 0.4535, 0.1864], ["Sn", "1a", 0.7626, 0.9666, 0.5192], ["Sn", "1a", 0.8076, 0.5136, 0.8762], ["S", "1a", 0.0383, 0.2271, 0.6719], ["S", "1a", 0.0982, 0.9101, 0.8869], ["S", "1a", 0.1364, 0.6632, 0.085], ["S", "1a", 0.1677, 0.3868, 0.3275], ["S", "1a", 0.2154, 0.9433, 0.644], ["S", "1a", 0.2672, 0.4613, 0.0087], ["S", "1a", 0.3108, 0.0074, 0.3828], ["S", "1a", 0.3468, 0.5592, 0.7475], ["S", "1a", 0.4812, 0.1183, 0.8974], ["S", "1a", 0.5229, 0.8603, 0.111], ["S", "1a", 0.5657, 0.5991, 0.3274], ["S", "1a", 0.6939, 0.1511, 0.4776], ["S", "1a", 0.7328, 0.7018, 0.8451], ["S", "1a", 0.7786, 0.2632, 0.2089], ["S", "1a", 0.8265, 0.7804, 0.5764], ["S", "1a", 0.8728, 0.3306, 0.9016], ["S", "1a", 0.9109, 0.0547, 0.1401], ["S", "1a", 0.9484, 0.8056, 0.3358], ["S", "1a", 1.0098, 0.4948, 0.5538]], "relaxed_in": "r²SCAN", "starting_structure": "a calculated one from the Materials Project"}, "ground_state": {"method": "r²SCAN", "program": "dft", "energy_above_hull_meV_per_atom": 22, "magnetic_order": "none"}, "notes_on_the_results": {"notes": ["The remaining notes are on the crystal's structure and ground state.", "At its size, the gap in r²SCAN is typically 20 to 40% too narrow, by our tests, and can be under half the real one."]}, "run_times": {"this_property": ["r²SCAN single point with band energies, 6 runs (33 atoms, 32 k-points): from 25 s (bands at 2 k-points) to 5.4 min (bands at 320 k-points) on 16 vCPUs (AMD EPYC), summing to 16 min.", "BoltzTraP2, band interpolation and Boltzmann transport (33 atoms, 5 bands, 468 irreducible k-points): 4 s on 4 vCPUs (AMD EPYC).", "Together these used 4.3 vCPU-hours."]}}